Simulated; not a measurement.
{"formula": "Ag2SnTe2S", "space_group": "Cmc2_1", "property": "point defect", "of": {"defect": "S vacancy"}, "method": {"name": "r²SCAN+rVV10 supercell at one k-point, searched from several starting structures in PBEsol, corrected for its size, and set against HSE06's band edges", "program": "VASP 6.6.1, with our DFT code for the band edges and the permittivity, and pydefect 0.10.1 for the correction", "known_error": "Seven anion vacancies' levels were 0.6 eV from measured ones on average; formation energies were 0.5 eV off for Schottky and Frenkel pairs, nearly all in halides, and a like calculation of neutral oxygen vacancies was 0.8 eV off."}, "notes": ["Charges from +2 to −2 were calculated, in a supercell of 48 atoms whose images lie 10.3 Å apart. There, at one mean-value k-point, away from Γ, VASP relaxed twelve defect structures with PBEsol, and then, with r²SCAN+rVV10, the best at each charge that the defect held. A relaxation stops, often at its first step in the second functional, once it is predicted to gain under 4 meV more in the first or 8 meV in the second, and that gain is counted. One that runs out of steps may have up to 50 meV left. The size correction (after Kumagai and Oba) uses a static permittivity of 12.3 to 13.9 by axis, from our DFT code's perturbation theory with r²SCAN. That functional gives this crystal a direct gap of only 0.28 eV, so the permittivity is a rough one, from a coarse k-mesh that avoids the points of high symmetry.", "The remaining notes are on the crystal's structure and ground state.", "r²SCAN+rVV10 puts Cu's and Ag's filled d levels too high, so such a compound's gap is typically 0.6 to 1.1 eV too narrow, and can close."], "caution": "Some of these results are doubtful; see the notes after them.", "structure": {"cell": {"a": 13.343, "b": 7.507, "c": 7.085}, "sites": [["Ag", "8b", 0.1448, 0.1743, 0], ["Sn", "4a", 0, 0.3425, 0.4975], ["Te", "8b", 0.1694, 0.1762, 0.6142], ["S", "4a", 0, 0.3503, 0.1368]], "relaxed_in": "r²SCAN+rVV10", "starting_structure": "a calculated one from the Alexandria database"}, "values": {"host_band_gap_eV": 0.59, "stable_charges": [0, -1, -2], "further_charges_may_be_stable": true, "transition_levels": [{"charges": "0/-1", "above_valence_band_eV": null, "below_conduction_band_eV": null}, {"charges": "-1/-2", "above_valence_band_eV": 0.21, "below_conduction_band_eV": 0.38}], "formation_energy_with_fermi_level_at_valence_band_top_eV": {"0": null, "-1": 1.47, "-2": 1.68}, "formation_energy_with_fermi_level_in_mid_gap_eV": 1.09, "growth_for_these_energies": {"favours_the_defect": "most", "chemical_potentials_from_elements_at_0_K_eV": {"S": -0.43}, "in_equilibrium_with": ["the phases into which the crystal would decompose, in its place", "elemental Te", "solid Ag₂Te from the Materials Project", "solid SnS₂ from the Materials Project", "solid AgSnTe₂ (structure by analogy)"]}, "unpaired_electrons": {"-1": 1, "-2": 0}}, "ground_state": {"method": "r²SCAN+rVV10", "program": "our DFT code", "energy_above_hull_meV_per_atom": 72, "magnetic_order": "none"}, "notes_on_the_results": {"notes": ["Aligned by the mean electrostatic potential, HSE06's valence-band top lies 0.30 eV below r²SCAN+rVV10's, and its conduction-band bottom 0.14 eV above r²SCAN+rVV10's, whose gap is 0.15 eV with the supercell's settings. These values leave out spin–orbit coupling, which narrows the ground state's gap by 0.04 eV. Unless it is said below, a deep level stays put while those edges move, so its depth changes by that edge's shift.", "The level (0/−1) isn't given: a further hole may well be held like the one before it, but this method can't show how deeply. It isn't known whether the defect can turn positive. At a charge of −1 the hole has a wide orbital made of the band's own states, so that hole's energy is counted from the valence-band top, and moves with it from r²SCAN to HSE06.", "At a charge of −1, with one unpaired electron and 42% of the atoms' spin on four Te and one Sn, its 2 nearest Sn (at first 2.51 to 2.56 Å away) move by 0.3 to 0.6 Å inwards, and its 2 nearest Ag (at first 2.53 Å away) move about 0.55 Å inwards. At a charge of −2, its 2 nearest Sn (at first 2.51 to 2.56 Å away) move by 0.4 to 0.7 Å inwards, and its 2 nearest Ag (at first 2.53 Å away) move about 0.45 Å inwards.", "These energies put the crystal 72 meV per atom above its competing phases of other formulas, so it is taken as level with them, which narrows the chemical potentials' range or fixes them.", "The following capture's numbers are only for information, and aren't settled, since a carrier has a wide orbital, which so small a cell confines. At a charge of −1 the defect can capture an electron from the conduction-band bottom, which frees 0.38 eV. The atoms then move, by 5.2 amu^½ Å in mass-weighted distance, and give 0.12 eV to phonons, so the emission peaks at 0.26 eV. Of that relaxation, 0.04 eV is the correction for the cell's size, mostly for the ions' polarisation beyond it. The motion and its forces are only those within the cell. By the forces that set off that motion, the phonons' mean energy is 11 meV, and so the Huang–Rhys factor is 11. That makes the band 0.09 eV wide at half its height in the cold, and 0.19 eV at 300 K. The two states' parabolas cross 0.13 eV up, which is the classical barrier to capture without light. Any error in HSE06's gap passes into these energies.", "These further numbers aren't settled. By r²SCAN+rVV10's own states, at 0, −1 and −2, (0/−1) lies 0.01 eV inside the valence band. A carrier in a wide orbital is counted from its band edge there, and moves with it from r²SCAN to HSE06. The energy of so spread a hole depends on the cell. At its one k-point, the perfect crystal's highest filled level lies 0.23 eV below the valence-band top.", "These numbers aren't settled, and are only for information. With the Fermi level at the valence-band top, the formation energy came out at 1.41 eV or less at a charge of 0. A bound isn't a run's energy, but that of the next charge with a weakly bound carrier added.", "No growth is in equilibrium with so unstable a crystal. Its own atoms' chemical potentials are on average 0.07 eV higher than those that are used, and one element's may be many times that, which would shift the formation energies, but not the levels."]}, "run_times": {"this_property": ["Our DFT code, r²SCAN single point, 2 runs (12 atoms): 15 s (36 k-points) and 29 s (120 k-points) on 4 vCPUs (AMD EPYC).", "Our DFT code, r²SCAN single point with band energies (12 atoms, 72 k-points, bands at 85 k-points): 23 s on 16 vCPUs (AMD EPYC).", "Our DFT code, r²SCAN single point with band energies, 2 runs (12 atoms, 72 k-points): 23 s (bands at 4 k-points) and 27 s (bands at 12 k-points) on 4 vCPUs (AMD EPYC).", "Our DFT code, HSE06 single point with band energies, 2 runs (12 atoms, 48 k-points): 3.9 min (bands at 3 k-points) and 4.5 min (bands at 4 k-points) on 16 vCPUs (AMD EPYC).", "Our DFT code, HSE06 single point (12 atoms, 48 k-points): 3.8 min on 16 vCPUs (AMD EPYC).", "Our DFT code, r²SCAN single point with band energies (12 atoms, 64 k-points, bands at 4 k-points): 20 s on 4 vCPUs (AMD EPYC).", "Our DFT code, r²SCAN DFPT permittivity and Born charges with their ground state (12 atoms, 3×3×3 k-mesh): 4.3 min on 16 vCPUs (AMD EPYC).", "Our DFT code, r²SCAN DFPT Γ-point phonons with their ground state (12 atoms, 3×3×3 k-mesh): 34 min on 16 vCPUs (AMD EPYC).", "pydefect, finite-size charge corrections, 13 runs: 2 to 3 s each on 4 vCPUs, summing to 34 s.", "Its runs, timed or not, include those on the perfect crystal, and any on an element, but not those behind its hull of competing phases."]}}